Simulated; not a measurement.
{"formula": "HfZr4N6", "space_group": "Cmcm", "property": "Bader charges", "method": {"name": "r²SCAN, with Bader's analysis of the density", "program": "our DFT code", "known_error": "In our tests on over 100 crystals, our DFT code's and VASP's mean charges of an element differed by 0.01 e in the median, and by about 0.3 e at most, in perchlorates, where our DFT code's match a calculation with all the electrons."}, "notes": ["Sites are numbered by element in the order of the structure's list, and are given only where an element's atoms differ by 0.05 e or more.", "A Bader charge is not an oxidation state: in a salt it's usually smaller, and in an alloy it also counts how the atoms share the space.", "Our own script averages the atoms' charges, and gives any maximum of the density on a bond between two like atoms of a non-metal or metalloid to those atoms.", "Electrons between the atoms, as in an electride, count as an atom's unless the density has a maximum there.", "The values leave out spin–orbit coupling."], "structure": {"cell": {"a": 3.134, "b": 10.629, "c": 16.109}, "sites": [["Hf", "4c", 0, 0.1452, 0.25], ["Zr", "8f", 0, 0.1037, 0.6386], ["Zr", "8f", 0, 0.3654, 0.5471], ["N", "4a", 0, 0, 0], ["N", "4c", 0, 0.7897, 0.25], ["N", "8f", 0, 0.2711, 0.0855], ["N", "8f", 0, 0.4573, 0.6677]], "relaxed_in": "r²SCAN", "starting_structure": "a calculated one from the Alexandria database"}, "values": {"mean_charges_e": {"Hf": 2.38, "Zr": 2.18, "N": -1.85}, "charges_of_unlike_sites_e": {"N1": -1.91, "N2": -1.77, "N3": -1.88, "N4": -1.82}, "mean_basin_volumes_Å3": {"Hf": 11.1, "Zr": 11.0, "N": 13.2}}, "ground_state": {"method": "r²SCAN", "program": "our DFT code", "energy_above_hull_meV_per_atom": 39, "magnetic_order": "none"}, "run_times": {"this_property": ["Our DFT code, r²SCAN single point with Bader charges (22 atoms, 441 k-points): 22 s on 16 vCPUs (AMD EPYC)."]}}